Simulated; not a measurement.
{"formula": "Na2Al2Si3O10·2H2O", "space_group": "Fdd2", "property": "Pockels effect", "method": {"name": "r²SCAN perturbation theory for χ⁽²⁾, the Raman tensors, the Born charges and the vibrations at Γ, in a clamped cell at 0 K and at low optical frequency", "program": "The DFT code, with our own scripts for combining those by Veithen, Gonze and Ghosez's formula", "known_error": "In our tests on ten bulk crystals with gaps over 1.5 eV in r²SCAN, a main entry was typically 16% from the measured one and 0.6 to 1.3 times it, but three or four times off against films of AlN and GaN, and other entries were rougher."}, "notes": ["r is in Voigt's notation, with x, y and z along a, b and c. Symmetry gives the entries that aren't listed, and all change sign in the inverted crystal.", "Each largest value is over all polarisations of the light and directions of the field. The field's sense, which isn't given, is the one that makes r positive, and its parts' signs follow that.", "A field E changes the refractive index n by −n³rE/2.", "The groups that contain hydrogen are held in one orientation here. In a real crystal such groups often turn or are disordered, which can average their share of the effect away.", "The remaining notes are on the crystal's structure and ground state.", "The gap in r²SCAN is typically 20 to 30% too narrow, by our tests."], "caution": "The crystal's structure or ground state is in some doubt; see the notes after the results.", "structure": {"cell": {"a": 18.266, "b": 18.591, "c": 6.585}, "sites": [["Na", "16b", 0.0297, 0.2193, 0], ["Al", "16b", 0.0366, 0.4054, 0.2523], ["H", "16b", 0.051, 0.3562, 0.8309], ["H", "16b", 0.1026, 0.3118, 0.6875], ["Si", "8a", 0, 0, 0.3672], ["Si", "16b", 0.0975, 0.0382, 0.9944], ["O", "16b", 0.0225, 0.4308, 0.0002], ["O", "16b", 0.0449, 0.0978, 0.8914], ["O", "16b", 0.0559, 0.3108, 0.7567], ["O", "16b", 0.0702, 0.0226, 0.2277], ["O", "16b", 0.0687, 0.3167, 0.2577], ["O", "16b", 0.0984, 0.4641, 0.3672]], "relaxed_in": "r²SCAN", "starting_structure": "a measured one from the Crystallography Open Database"}, "values": {"largest_r_pm_per_V": 1.05, "largest_n3r_pm_per_V": 3.41, "largest_n3r_over_the_permittivity_along_the_field_pm_per_V": 0.72, "of_the_largest_r": {"light_polarised": "at θ = 59° from z and φ = 0° from x", "field": "at θ = 39° from z and φ = 0° from x", "electrons_part_pm_per_V": 0.15, "ions_part_pm_per_V": 0.9, "clamped_permittivity_along_the_field": 4.93, "vibrations_that_give_most": [{"frequency_cm-1": 136, "part_pm_per_V": 0.46, "kinetic_energy": "79% on O and 14% on H"}]}, "of_the_largest_n3r_over_the_permittivity": {"light_polarised": "at θ = 52° from z and φ = 0° from x", "field": "at θ = 56° from z and φ = 0° from x", "refractive_index": 1.483, "r_pm_per_V": 1.01, "electrons_part_pm_per_V": 0.15, "ions_part_pm_per_V": 0.86, "clamped_permittivity_along_the_field": 4.63, "vibrations_that_give_most": [{"frequency_cm-1": 136, "part_pm_per_V": 0.32, "kinetic_energy": "79% on O and 14% on H"}, {"frequency_cm-1": 106, "part_pm_per_V": 0.29, "kinetic_energy": "82% on O"}]}, "r_pm_per_V": {"r13": 0.98, "r23": -0.92, "r51": 0.74, "r42": -0.63, "r33": 0.36}, "electrons_parts_pm_per_V": {"r13": 0.14, "r23": -0.11, "r51": 0.14, "r42": -0.11, "r33": -0.04}, "ions_parts_pm_per_V": {"r13": 0.84, "r23": -0.81, "r51": 0.61, "r42": -0.52, "r33": 0.4}, "refractive_indices_for_light_polarised": {"along a": 1.479, "along b": 1.482, "along c": 1.491}}, "measured": ["Measured: refractive index 1.48 (natrolite, mean of principal indices).", "Measured: refractive index 1.486 (natrolite, single crystal, at 589 nm, mean of principal indices).", "Measured: refractive index 1.48 (natrolite, at 589 nm).", "Measured: refractive index 1.49 (natrolite, at 589 nm, single value).", "Measured: refractive index 1.49 (natrolite, at 589 nm)."], "ground_state": {"method": "r²SCAN", "program": "dft", "energy_above_hull_meV_per_atom": 0, "magnetic_order": "none"}, "notes_on_the_results": {"notes": ["The electrons' response keeps r²SCAN's own gap, which is about 5.3 eV on its k-mesh, though a mesh can miss the band edges. The cell is clamped, as above its acoustic resonances, so the part that a piezoelectric strain adds is left out.", "An assumed error of 0.06 eV/Å² in the force constants could change the largest r by about 0.14 pm/V.", "The product n³r is largest for about the same light and field as r.", "An assumed error of 0.06 eV/Å² in the force constants could change the r in the largest n³r over the permittivity by about 0.13 pm/V.", "The remaining notes are on the crystal's structure and ground state.", "Learned potentials relaxed some other structures of this formula and put them higher, and DFT didn't calculate them, so one may still be lower."]}, "run_times": {"this_property": ["r²SCAN DFPT Raman tensors and χ⁽²⁾ with their ground state (46 atoms, 3×3×3 k-mesh, further k-points of its own for the field's response): 55 s on 16 vCPUs (AMD EPYC).", "r²SCAN DFPT Γ-point phonons, permittivity and Born charges with their ground state (46 atoms, 24 k-points, further k-points of its own for the field's response): 98 s on 16 vCPUs (AMD EPYC).", "Together these used 41 vCPU-minutes."]}}